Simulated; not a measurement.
{"formula": "PbFeBrCl4", "space_group": "P-1", "property": "relaxed structure and formation energy", "method": {"name": "r²SCAN+U+rVV10 (U = 2.5 eV on Fe)", "program": "dft", "known_error": "On oxides and halides with a U in our tests, it missed measured formation enthalpies by 0.03 eV per atom and volumes by 2% on average. Its competing phases and elements may have used any of our builds. Put on one zero, their energies agreed within 0.13 meV per atom in nine of ten, but about one magnetic run in fifty ended in another state."}, "notes": ["A learned potential took the relaxation's first steps, and DFT finished it. No distortion of lower symmetry was looked for, except any that an order of spins or orbitals brings, so the crystal may be unstable against one.", "The values with spin–orbit coupling rest on a further run, with no atom moved and the spins started along c. All the others leave it out. In our tests on four compounds of Pb, formation energies lay 0.12 eV per atom below measured enthalpies on average without the coupling, and 0.03 below with it.", "The hull is built from a list of measured and predicted phases of these elements, in the same method. Most of those were relaxed by a learned potential and then loosely by DFT, which in a few left the potential's cell as it was.", "The energies of the metals with a U, and of O₂, F₂ and Cl₂, each have a shift that is fitted to measured formation enthalpies.", "A label such as Cl1 counts that element's sites, in the structure's order.", "The formation energy is relative to fcc Pb, Fe's fitted energy, solid Br₂ and Cl₂'s fitted energy.", "Our list of phases has no other structure of this formula, so none was compared.", "Its gap is called direct or indirect in the zone of the magnetic cell, which is twice as large as the crystal's primitive cell and folds its bands.", "In our tests on five chlorides and bromides, the gap in r²SCAN with a U was up to 1.5 eV too narrow.", "r²SCAN+U+rVV10 can choose the wrong magnetic order, or give one to a crystal that really has none."], "values": {"formation_energy_eV_per_atom": -1.06, "energy_above_hull_meV_per_atom": 73, "band_gap_eV": 2.04, "gap_is_direct": false, "least_direct_gap_eV": 2.05, "density_g_per_cm3": 3.86, "volume_Å3_per_atom": 29.76, "magnetic_order": "antiferromagnetic", "kind_of_order_is_decided_in_this_method": true, "net_moment_μB_per_formula_unit": 0.0, "formation_energy_with_spin_orbit_eV_per_atom": -1.02, "band_gap_with_spin_orbit_eV": 2.01, "dimensions_of_bonding": 3, "is_polar": false, "nearest_neighbours_Å": {"Fe–Cl": 2.18, "Pb–Br": 2.85}, "neighbours": {"Pb": "2 Br at 2.85 and 2.87 Å and 4 Cl (2 at 2.98, 1 at 3.11 and 1 at 3.15 Å) [1 more Cl at 3.40 Å]", "Fe": "4 Cl at 2.18 to 2.26 Å [FeCl₄ tetrahedron, angles 97 to 117°]", "Br": "2 Pb at 2.85 and 2.87 Å (96° apart)", "Cl1 and Cl2": "1 Fe at 2.19 to 2.24 Å and 1 Pb at 2.98 to 3.11 Å (Fe–Cl–Pb 142 to 145°)", "Cl3": "1 Fe at 2.18 Å", "Cl4": "1 Fe at 2.26 Å and 2 Pb at 2.98 and 3.15 Å"}, "lowest_mixture_of_other_formulas": [{"formula": "FeCl3", "space_group": "R-3", "share_of_atoms": 0.571, "formation_energy_eV_per_atom": -1.054, "structure_is_from": "the Materials Project"}, {"formula": "PbBrCl", "space_group": "Pnma", "share_of_atoms": 0.429, "formation_energy_eV_per_atom": -1.241, "structure_is_from": "the Materials Project"}], "energy_above_that_mixture_meV_per_atom": 73}, "structure": {"cell": {"a": 6.98, "b": 7.887, "c": 8.059, "alpha": 74.55, "beta": 86.7, "gamma": 76.94}, "sites": [["Pb", "2i", 0.1662, 0.195, 0.3844], ["Fe", "2i", 0.44, 0.3229, 0.7856], ["Br", "2i", 0.0819, 0.9971, 0.7236], ["Cl", "2i", 0.1977, 0.5194, 0.6207], ["Cl", "2i", 0.2993, 0.1802, 0.013], ["Cl", "2i", 0.3151, 0.573, 0.1575], ["Cl", "2i", 0.4555, 0.8489, 0.4001]], "relaxed_in": "r²SCAN+U+rVV10 (U = 2.5 eV on Fe)", "before_relaxation": {"source": "a calculated one from the Alexandria database", "space_group": "C2/m", "cell": {"a": 12.406, "b": 9.382, "c": 8.991, "beta": 107.76}, "sites": [["Pb", "4i", 0.1737, 0, 0.1344], ["Fe", "4i", 0.362, 0, 0.731], ["Br", "4i", 0.038, 0, 0.8074], ["Cl", "4i", 0.2332, 0, 0.5005], ["Cl", "4i", 0.4668, 0, 0.2842], ["Cl", "8j", 0.1684, 0.3154, 0.1283]]}}, "notes_on_the_results": {"notes": ["The crystal's relaxation began in space group C2/m with 14 atoms in the primitive cell, and didn't keep that symmetry.", "Through its 2 Br and 4 Cl, Pb shares edges with 2 Pb, and corners with 4 Fe. Through its 4 Cl, Fe shares corners with 4 Pb.", "Occupations of the d shells' natural orbitals, out of 1 for each spin, with U = 2.5 eV on Fe: Fe, majority 1.00 × 3, 0.99 × 2 and minority 0.26, 0.23 × 2, 0.14, 0.12."]}, "run_times": {"relaxation_and_ground_state": ["The learned potential PET-OMat, first guess at the structure, which DFT may not use (14 atoms): 8 s on 4 vCPUs (AMD EPYC).", "r²SCAN+U+rVV10 single point, 6 runs (14 atoms): from 16 s (18 k-points, light settings) to 33 s (24 k-points, spin-polarised) on 4 vCPUs (Intel Xeon), summing to 2.4 min.", "r²SCAN+U+rVV10 single point, 34 runs (spin-polarised, light settings): from 4 s (14 atoms, 50 k-points) to 23 s (28 atoms, 18 k-points) on 16 vCPUs, summing to 6.9 min.", "r²SCAN+U+rVV10 relaxation, 7 runs (spin-polarised): from 27 s (14 atoms, 18 k-points, 9 steps) to 3.8 min (28 atoms, 48 k-points, 13 steps) on 16 vCPUs (Intel Xeon), summing to 9.1 min.", "r²SCAN+U+rVV10 single point with band energies, 3 runs (28 atoms, spin-polarised): from 30 s (12 k-points, bands at 12 k-points) to 2.5 min (48 k-points, bands at 64 k-points) on 16 vCPUs (Intel Xeon), summing to 5.1 min.", "r²SCAN+U+rVV10+SOC single point with band energies (28 atoms, 12 k-points, bands at 12 k-points): 74 s on 16 vCPUs (Intel Xeon).", "Together these used 6.1 vCPU-hours."]}}